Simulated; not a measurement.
{"formula": "VMo", "space_group": "Cmmm", "property": "relaxed structure and formation energy", "method": {"name": "r²SCAN", "program": "dft", "known_error": "On alloys and other crystals with few anions or none in our tests, it missed measured formation enthalpies by 0.05 eV per atom and volumes by 1.5% on average. Its competing phases and elements may have used any of our builds. Put on one zero, their energies agreed within 0.13 meV per atom in nine of ten, but about one magnetic run in fifty ended in another state."}, "notes": ["A learned potential took the relaxation's first steps, and DFT finished it. No distortion of lower symmetry was looked for, except any that an order of spins or orbitals brings, so the crystal may be unstable against one.", "The hull is built from a list of measured and predicted phases of these elements, in the same method. Most of those were relaxed by a learned potential and then loosely by DFT, which in a few left the potential's cell as it was.", "In our tests the cohesive energies of 22 transition metals missed by 0.4 eV per atom on average, and a compound carries its elements' errors in proportion.", "The states at the Fermi level are averaged over about 0.1 eV.", "The formation energy is relative to bcc V and bcc Mo.", "The relaxed crystal is itself among the listed phases, one from the Materials Project."], "caution": "Some of these results are doubtful; see the notes after them.", "structure": {"cell": {"a": 3.071, "b": 4.44, "c": 4.224}, "sites": [["V", "2a", 0, 0, 0], ["Mo", "2c", 0.5, 0, 0.5]], "relaxed_in": "r²SCAN", "before_relaxation": {"source": "a calculated one from the Materials Project", "space_group": "Cmmm", "cell": {"a": 3.075, "b": 4.448, "c": 4.229}, "sites": [["V", "2a", 0, 0, 0], ["Mo", "2c", 0.5, 0, 0.5]]}}, "values": {"formation_energy_eV_per_atom": -0.103, "energy_above_hull_meV_per_atom": 27, "cohesive_energy_eV_per_atom": 5.25, "band_gap_eV": 0.0, "states_at_fermi_level_per_eV_per_atom": 0.82, "unenhanced_sommerfeld_coefficient_mJ_per_K2_per_mol_of_atoms": 1.94, "density_g_per_cm3": 8.47, "volume_Å3_per_atom": 14.4, "magnetic_order": "none", "dimensions_of_bonding": 3, "is_polar": false, "nearest_neighbours_Å": {"V–Mo": 2.61}, "neighbours": {"V": "8 Mo (4 at 2.61 and 4 at 3.06 Å) and 6 V (4 at 2.70 and 2 at 3.07 Å)", "Mo": "8 V (4 at 2.61 and 4 at 3.06 Å) and 6 Mo (4 at 2.70 and 2 at 3.07 Å)"}, "lowest_mixture_of_other_formulas": [{"formula": "V4Mo5", "space_group": "C2/m", "share_of_atoms": 0.643, "formation_energy_eV_per_atom": -0.135, "structure_is_from": "OQMD"}, {"formula": "V3Mo2", "space_group": "R-3m", "share_of_atoms": 0.357, "formation_energy_eV_per_atom": -0.121, "structure_is_by_analogy": true}], "energy_above_that_mixture_meV_per_atom": 26}, "notes_on_the_results": {"notes": ["The crystal lies 27 meV per atom above another structure of this formula, one from OQMD in space group Pm-3m. That structure has a formation energy of −0.130 eV per atom and 14.3 Å³ per atom, and is listed with 2 atoms in its primitive cell. On its own mesh of k-points, that structure's gap is zero in r²SCAN.", "No lower state came from starting with parallel or opposed spins."]}, "run_times": {"relaxation_and_ground_state": ["r²SCAN single point, 10 runs: from 4 s (2 atoms, 2,048 k-points, light settings) to 12 s (4 atoms, 1,024 k-points, spin-polarised, light settings) on 4 vCPUs, summing to 86 s.", "r²SCAN relaxation, 2 runs (2 atoms, 5 steps): 9 s (3,072 k-points) and 25 s (7,488 k-points) on 4 vCPUs.", "r²SCAN single point with band energies (2 atoms, 1,512 k-points, bands at 1,111 k-points): 9 s on 4 vCPUs (AMD EPYC).", "Together these used 8.6 vCPU-minutes."]}}